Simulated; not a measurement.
{"formula": "TlNpSbO6", "space_group": "Imma", "property": "refractive index and optical absorption", "method": {"name": "r²SCAN by independent particles, moved to HSE06's gap, without excitons, local fields, phonons or spin–orbit coupling", "program": "dft", "known_error": "We have no test on magnets, and in our tests on 54 other crystals with direct gaps over 1.2 eV, it missed the refractive index measured below the gap by 3% on average."}, "notes": ["Spin–orbit coupling, which is left out, splits a partly filled f shell, and may change the gap and this spectrum markedly.", "The onsets share the error of HSE06's gap. We have no test on such magnets, and in our tests on four magnetic dioxides of actinides HSE06 missed the measured gap by 0.3 eV on average.", "Coordinates of k are in the reciprocal axes of the conventional cell.", "The remaining notes are on the crystal's structure and ground state.", "A partly filled 5f shell has several states in r²SCAN, and a calculation can end in one that is up to 0.1 eV per atom above the lowest, with another gap and another ranking of the magnetic orders.", "The ground state's moments on neptunium are the spins alone, without the orbital moments that spin–orbit coupling brings. The real moments on neptunium, and their order, may be quite different, or they may vanish.", "r²SCAN puts the filled 5f levels of neptunium too high and the empty ones too low, so the real gap may be much wider than r²SCAN's, as it was by 1.5 to 2 eV in our tests of three dioxides.", "With spin–orbit coupling a gap in r²SCAN is usually too narrow, so it needn't be nearer the real one than the gap without.", "r²SCAN can choose the wrong magnetic order, or give one to a crystal that really has none."], "structure": {"cell": {"a": 7.316, "b": 7.82, "c": 10.698}, "sites": [["Tl", "4e", 0, 0.25, 0.5658], ["Np", "4a", 0, 0, 0], ["Sb", "4c", 0.25, 0.25, 0.25], ["O", "4e", 0, 0.25, 0.3173], ["O", "4e", 0, 0.25, 0.934], ["O", "16j", 0.1981, 0.07, 0.1242]], "relaxed_in": "r²SCAN", "starting_structure": "a calculated one from the Alexandria database"}, "values": {"refractive_index_at_long_wavelengths": 2.06, "electronic_permittivity": 4.25, "refractive_index_at_589_nm": 2.14, "refractive_index_at_589_nm_by_polarisation": {"along a": 2.12, "along b": 2.16, "along c": 2.12}, "birefringence_at_long_wavelengths": 0.032, "birefringence_at_589_nm": 0.048, "abbe_number": 19, "onset_of_direct_absorption_at_1_per_μm_eV": 3.84, "onset_above_band_gap_eV": 0.89, "onset_of_direct_absorption_at_10_per_μm_eV": 3.99, "direct_absorption_at_589_nm_per_μm": 0, "efficiency_of_an_ideal_solar_cell_0.5_μm_thick_by_direct_absorption_percent": 0.3}, "ground_state": {"method": "r²SCAN", "program": "dft", "energy_above_hull_meV_per_atom": 12, "magnetic_order": "antiferromagnetic"}, "notes_on_the_results": {"notes": ["Every transition is moved up by 1.35 eV, which makes the least direct gap 3.03 eV, as in HSE06. The band gap in HSE06 is 2.95 eV, and without phonons nothing is absorbed between the two.", "The transition across r²SCAN's least direct gap, at the zone-boundary point k = (0, 0, 1), is forbidden or nearly so: its Kane energy 2|p|²/m is under 0.01 eV. The first transition at that point whose mean Kane energy is 1 eV or more lies 3.05 eV higher.", "Direct absorption that is under 1 per μm, but can still matter in a thick piece, begins at the least direct gap of 3.03 eV.", "Some polarisation reaches 1 per μm at 3.79 eV, and at 3.89 eV all of them do, a spread of 0.10 eV. By axis, it is first reached at 3.79 eV along a, 3.85 eV along b and 3.89 eV along c.", "Up to 10 eV, the mean ε₂, smoothed by 0.1 eV, has a peak of 4.9 at 7.1 eV.", "Sunlight (AM1.5G) offers 2.1 mA/cm² above the band gap of 2.95 eV, of which a film 500 nm thick on a mirror, with no reflection at its front, absorbs 0.1 by direct transitions. With only the radiative loss of a perfect absorber with that gap, a film's efficiency would be 0.3%.", "In a magnet one shift for all transitions is crude, and those within an ion's own shell, which colour many such crystals, are missing. With Tl and Np, spin–orbit coupling could lower the edge by anything from almost nothing to about 1.2 eV, and no value from this spectrum is corrected for that. If p, d or f levels of Tl, Np and Sb form a band edge, spin–orbit coupling mixes them, which can brighten a weak or forbidden transition, though not one that parity forbids, and can shrink the spread between polarisations. r²SCAN misplaces the f levels of Np, so the transitions from or to them are unreliable."]}, "run_times": {"this_property": ["HSE06 single point with band energies, 2 runs (18 atoms, 3×3×3 k-mesh, spin-polarised): 5.2 min (bands at 5 k-points) and 6.1 min (bands at 4 k-points) on 16 vCPUs (Intel Xeon).", "PBEsol+U single point, 2 runs (18 atoms, 2×2×2 k-mesh, spin-polarised): 23 to 24 s each on 4 vCPUs (Intel Xeon).", "PBEsol+U search for the lowest filling of the orbitals (18 atoms, 2×2×2 k-mesh, spin-polarised, light settings): 22 s on 4 vCPUs (Intel Xeon).", "r²SCAN single point with independent-particle optics, 2 runs (18 atoms, 5×5×5 k-mesh, spin-polarised): 75 s (1 k-point for the optics, 52 empty bands) and 14 min (86 empty bands, k·p interpolation between the k-points) on 16 vCPUs (Intel Xeon).", "Together these used 7.2 vCPU-hours."]}}